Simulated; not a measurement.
{"formula": "RbPb2P5O15", "space_group": "Pc", "property": "electric field gradients and quadrupole couplings", "method": {"name": "r²SCAN", "program": "dft", "known_error": "In our tests on 74 crystals, 83 quadrupole couplings of various elements lay typically 10% from the measured ones, and within 25% four times in five, though small ones can be far off."}, "notes": ["The gradients are for atoms at rest. Vzz is the tensor's principal value of largest size. A coupling is the size of eQVzz/h, for the isotope's tabulated quadrupole moment Q (Stone, IAEA, INDC(NDS)-0833, 2021). A site's number counts its element's sites in the structure's order.", "Spin–orbit coupling is left out, which can move the gradients at and beside Pb. In our tests it moved some heavy elements' by next to nothing, and Bi's in Bi₂Se₃ by over half.", "We haven't compared a gradient at Pb1 and Pb2 with measurement, so the known error doesn't cover it.", "The remaining notes are on the crystal's structure and ground state.", "The gap in r²SCAN is typically 20 to 30% too narrow, by our tests.", "With spin–orbit coupling a gap in r²SCAN is usually too narrow, so it needn't be nearer the real one than the gap without."], "caution": "The crystal's structure or ground state is in some doubt; see the notes after the results.", "structure": {"cell": {"a": 8.582, "b": 7.149, "c": 13.67, "beta": 128.18}, "sites": [["Rb", "2a", 0.0072, 0.1396, 0.0059], ["Pb", "2a", 0.19, 0.3326, 0.3681], ["Pb", "2a", 0.596, 0.3517, 0.2851], ["P", "2a", 0.1044, 0.3957, 0.6029], ["P", "2a", 0.4061, 0.1401, 0.992], ["P", "2a", 0.4298, 0.1516, 0.7887], ["P", "2a", 0.7675, 0.3607, 0.6168], ["P", "2a", 0.8166, 0.0358, 0.1959], ["O", "2a", 0.019, 0.4328, 0.471], ["O", "2a", 0.2079, 0.447, 0.1945], ["O", "2a", 0.2461, 0.2182, 0.6496], ["O", "2a", 0.2977, 0.0329, 0.4786], ["O", "2a", 0.3413, 0.2106, 0.861], ["O", "2a", 0.3895, 0.3014, 0.0551], ["O", "2a", 0.4377, 0.0562, 0.2841], ["O", "2a", 0.5741, 0.3542, 0.4893], ["O", "2a", 0.6041, 0.2705, 0.834], ["O", "2a", 0.6338, 0.0929, 0.0575], ["O", "2a", 0.799, 0.1116, 0.2904], ["O", "2a", 0.7918, 0.1849, 0.6985], ["O", "2a", 0.8268, 0.4724, 0.1976], ["O", "2a", 0.9338, 0.3067, 0.6021], ["O", "2a", 0.9984, 0.0843, 0.2099]], "relaxed_in": "r²SCAN", "starting_structure": "a measured one from the Crystallography Open Database"}, "values": {"sites": {"Rb": {"Vzz_1e21_V_per_m2": 3.18, "asymmetry": 0.53, "Vzz_axis": "at 51° to its shortest bond (to O)", "isotope": "87Rb", "quadrupole_coupling_size_MHz": 10.3, "highest_NQR_line_MHz": 5.36}, "Pb1": {"Vzz_1e21_V_per_m2": 11.2, "asymmetry": 0.22}, "Pb2": {"Vzz_1e21_V_per_m2": -18.1, "asymmetry": 0.24}, "P1": {"Vzz_1e21_V_per_m2": -7.15, "asymmetry": 0.55}, "P2": {"Vzz_1e21_V_per_m2": -6.74, "asymmetry": 0.7}, "P3": {"Vzz_1e21_V_per_m2": -8.61, "asymmetry": 0.5}, "P4": {"Vzz_1e21_V_per_m2": -8.46, "asymmetry": 0.58}, "P5": {"Vzz_1e21_V_per_m2": -6.84, "asymmetry": 0.71}, "O1": {"Vzz_1e21_V_per_m2": 7.56, "asymmetry": 0.37, "isotope": "17O", "quadrupole_coupling_size_MHz": 4.68, "highest_NQR_line_MHz": 1.37}, "O2": {"Vzz_1e21_V_per_m2": 8.11, "asymmetry": 0.4, "isotope": "17O", "quadrupole_coupling_size_MHz": 5.02, "highest_NQR_line_MHz": 1.46}, "O3": {"Vzz_1e21_V_per_m2": 13.2, "asymmetry": 0.42, "isotope": "17O", "quadrupole_coupling_size_MHz": 8.18, "highest_NQR_line_MHz": 2.37}, "O4": {"Vzz_1e21_V_per_m2": 8.6, "asymmetry": 0.02, "isotope": "17O", "quadrupole_coupling_size_MHz": 5.32, "highest_NQR_line_MHz": 1.6}, "O5": {"Vzz_1e21_V_per_m2": 13.5, "asymmetry": 0.6, "isotope": "17O", "quadrupole_coupling_size_MHz": 8.35, "highest_NQR_line_MHz": 2.36}, "O6": {"Vzz_1e21_V_per_m2": 8.46, "asymmetry": 0.55, "isotope": "17O", "quadrupole_coupling_size_MHz": 5.24, "highest_NQR_line_MHz": 1.49}, "O7": {"Vzz_1e21_V_per_m2": 9.19, "asymmetry": 0.1, "isotope": "17O", "quadrupole_coupling_size_MHz": 5.69, "highest_NQR_line_MHz": 1.7}, "O8": {"Vzz_1e21_V_per_m2": 8.41, "asymmetry": 0.34, "isotope": "17O", "quadrupole_coupling_size_MHz": 5.2, "highest_NQR_line_MHz": 1.53}, "O9": {"Vzz_1e21_V_per_m2": 8.0, "asymmetry": 0.16, "isotope": "17O", "quadrupole_coupling_size_MHz": 4.95, "highest_NQR_line_MHz": 1.48}, "O10": {"Vzz_1e21_V_per_m2": 13.2, "asymmetry": 0.49, "isotope": "17O", "quadrupole_coupling_size_MHz": 8.17, "highest_NQR_line_MHz": 2.35}, "O11": {"Vzz_1e21_V_per_m2": 8.5, "asymmetry": 0.38, "isotope": "17O", "quadrupole_coupling_size_MHz": 5.26, "highest_NQR_line_MHz": 1.54}, "O12": {"Vzz_1e21_V_per_m2": 13.6, "asymmetry": 0.35, "isotope": "17O", "quadrupole_coupling_size_MHz": 8.39, "highest_NQR_line_MHz": 2.46}, "O13": {"Vzz_1e21_V_per_m2": 7.86, "asymmetry": 0.44, "isotope": "17O", "quadrupole_coupling_size_MHz": 4.86, "highest_NQR_line_MHz": 1.41}, "O14": {"Vzz_1e21_V_per_m2": 13.8, "asymmetry": 0.36, "isotope": "17O", "quadrupole_coupling_size_MHz": 8.52, "highest_NQR_line_MHz": 2.5}, "O15": {"Vzz_1e21_V_per_m2": 8.0, "asymmetry": 0.42, "isotope": "17O", "quadrupole_coupling_size_MHz": 4.95, "highest_NQR_line_MHz": 1.44}}}, "ground_state": {"method": "r²SCAN", "program": "dft", "energy_above_hull_meV_per_atom": 10, "magnetic_order": "none"}, "notes_on_the_results": {"notes": ["The remaining notes are on the crystal's structure and ground state.", "The ground state's band edges weren't searched for again with spin–orbit coupling, so its gap with that may be too wide."]}, "run_times": {"this_property": ["r²SCAN single point with electric field gradients (46 atoms, 72 k-points): 35 s on 16 vCPUs (Intel Xeon)."]}}